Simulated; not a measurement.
{"formula": "Gd2TiRuO7", "space_group": "Fd-3m", "property": "random alloy", "of": {"alloy": "Gd2(Ti1-xRux)2O7", "x": 0.5}, "method": {"name": "r²SCAN on a special quasirandom cell of 88 atoms, at 0 K and without the entropy of mixing; the gap is HSE06's without spin–orbit coupling, from that cell's highest filled level to its lowest empty one", "program": "The DFT code, and icet 4.0 for the arrangement", "known_error": "In our one test on a magnet of a 4d or 5d metal HSE06's gap was about 2 eV wider than the measured one, and in 44 magnetic insulators of 3d metals it missed by 0.7 eV on average."}, "notes": ["The gap is that of one small arrangement, whose outermost levels may lie on a few atoms, so it can differ in a larger cell.", "Without a U, r²SCAN's gap in a compound with moments on an open d shell can be several times too narrow, or missing.", "HSE06 can hold up the moments of an open d shell, and open a false gap in a compound that is really a metal, or make a real gap far too wide.", "r²SCAN can choose the wrong magnetic order for an end member, or give one to a crystal that really has none.", "Spin–orbit coupling is left out, though it is strong on Ru, and can change or remove the moments, and with them the order and any gap.", "The distances are means over each shared site's 6 nearest atoms."], "caution": "Some of these results are doubtful; see the notes after them.", "structure": {"origin_choice": 2, "cell": {"a": 10.21}, "sites": [["Gd", "16c", 0, 0, 0], [{"Ti": 0.5, "Ru": 0.5}, "16d", 0.5, 0.5, 0.5], ["O", "8a", 0.125, 0.125, 0.125], ["O", "48f", 0.4191, 0.125, 0.125]], "relaxed_in": "r²SCAN", "starting_structure": "one between the relaxed Gd2Ti2O7 and Gd2Ru2O7, both begun in the structure of Gd2Ti2O7, which is a calculated one from the Materials Project"}, "values": {"band_gap_eV": 1.94, "mixing_energy_meV_per_atom": 12.4, "interaction_parameter_eV_per_shared_site": 0.273, "formation_energy_eV_per_atom": -2.98, "net_spin_moment_μB_per_atom": 0.0, "mean_sizes_of_spin_moments_in_atomic_spheres_μB": {"Gd": 6.82, "Ru": 1.19}, "density_g_per_cm3": 7.18, "volume_Å3_per_atom": 12.09, "volume_above_vegards_law_percent": 0.1, "mean_nearest_neighbour_distances_Å": {"Ti–O": 1.97, "Ru–O": 2.0}}, "ground_state": {"method": "r²SCAN", "program": "dft", "energy_above_hull_meV_per_atom": 12}, "notes_on_the_results": {"notes": ["By a learned potential, Gd2Ti2O7 would distort in this structure and gain 2 meV per atom. Its energy and volume leave that out, while the alloy's cell was free to distort, so the mixing energy may be too low, and the departure from Vegard's law may be the distortion's.", "The cell's spins were started in the antiferromagnetic order that was found for Gd2Ru2O7. No other start was tried, so a lower state may exist, and a real alloy's spins may be disordered. The mixing energy is taken from each end member's own lowest state, which for Gd2Ti2O7 is antiferromagnetic.", "The search for the arrangement kept half of the Ru atoms on the sites of each direction of spin, as a random alloy has them on average.", "The structure is the supercell's average, in Gd2Ti2O7's symmetry, and the atoms lie up to 0.09 Å from its sites. A learned potential took the relaxation's first steps, and DFT finished it.", "The formation energy is relative to ferromagnetic hcp Gd, hcp Ru, ω-Ti (lower in r²SCAN than its usual form) and O₂ molecules."]}, "run_times": {"this_property": ["r²SCAN single point, 4 runs (22 atoms, 4×4×4 k-mesh, spin-polarised): from 10 s to 14 s (both of those: light settings) on 4 vCPUs (AMD EPYC), summing to 47 s.", "r²SCAN single point, 6 runs (spin-polarised): from 10 s (22 atoms, 6×6×6 k-mesh) to 20 min (88 atoms, 45 k-points) on 16 vCPUs, summing to 21 min.", "r²SCAN relaxation, 2 runs (spin-polarised): 10 s (22 atoms, 4×4×4 k-mesh, 5 steps) and 24 min (88 atoms, 3×3×3 k-mesh, 6 steps) on 16 vCPUs.", "r²SCAN single point with band energies, 4 runs (spin-polarised): from 20 s (22 atoms, 6×6×6 k-mesh, bands at 8 k-points) to 13 min (88 atoms, 45 k-points, bands at 29 k-points) on 16 vCPUs, summing to 25 min.", "The learned potential PET-OMat, first guess at the structure, which DFT may not use (22 atoms): 13 s on 4 vCPUs (Intel Xeon).", "r²SCAN single point, 4 runs (22 atoms, spin-polarised): from 15 s (128 k-points, light settings) to 18 s (5×5×5 k-mesh, light settings) on 4 vCPUs (AMD EPYC), summing to 66 s.", "r²SCAN single point, 28 runs (spin-polarised): from 11 s (22 atoms, 5×5×5 k-mesh, light settings) to 58 s (44 atoms, 216 k-points) on 16 vCPUs, summing to 9.3 min.", "r²SCAN relaxation, 4 runs (spin-polarised): from 14 s (22 atoms, 5×5×5 k-mesh, 6 steps) to 44 s (44 atoms, 36 k-points, 5 steps) on 16 vCPUs (AMD EPYC), summing to 2.0 min.", "r²SCAN single point with band energies, 2 runs (44 atoms, 216 k-points, spin-polarised): 60 s (bands at 8 k-points) and 1.8 min (bands at 48 k-points) on 16 vCPUs (AMD EPYC).", "The learned potential PET-OMat, relaxations of the shaken end members, with the choice of their supercell (88 atoms): 62 s on 4 vCPUs (Intel Xeon).", "icet and the learned potential PET-OMat, search for a special quasirandom structure, and its relaxation to start DFT from, 2 runs (88 atoms): 43 s to 1.8 min each on 4 vCPUs.", "HSE06 single point with band energies (88 atoms, 8 k-points, bands at 1 k-point, spin-polarised): 43 min on 32 vCPUs (Intel Xeon).", "Together these used 46 vCPU-hours.", "Its runs, timed or not, include those on its pure end members."]}}